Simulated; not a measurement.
{"formula": "Ba2VN3", "space_group": "Cmce", "property": "doping limits", "method": {"name": "r²SCAN supercells of the charged native defects, at one k-point, corrected for their size, and set against HSE06's band edges", "program": "VASP 6.6.1, with our DFT code for the band edges and the permittivity, and pydefect 0.10.1 for the correction", "known_error": "Where two crystals' limits differed by 0.75 eV or more, the one with the lower value had reached the higher measured carrier density in 26 of 26 p-type pairs, mostly against three oxides, and 36 of 47 n-type ones, and in wide gaps the limits can be too hopeful by 0.7 eV or more."}, "notes": ["The limits are from vacancies of Ba, V and N; interstitial Ba, V and N; the antisites N on Ba, N on V, Ba on N, V on N and V on Ba. Net charges are in brackets, with any spin. With its electrons paired, each is taken at its usual charges, or, if it has none, at growing charges of both signs, up to one that is too great for it, and beyond 4 only as far as its ions' full charges lead. Unpaired electrons are tried where one of those states has a level for them. A listed state needn't be the defect's stable one anywhere in the gap, and at a high charge may include carriers that the host traps beside it. The supercell has 72 atoms, and its images lie 10.6 Å apart. There, at one mean-value k-point, away from Γ, VASP relaxed 161 defect structures with PBEsol, and then, with r²SCAN, each defect's best at each charge that it held. A relaxation stops, often at its first step in the second functional, once it is predicted to gain under 4 meV more in the first or 8 meV in the second, and that gain is counted. One that runs out of steps may have up to 50 meV left. The size correction (after Kumagai and Oba) uses a static permittivity of 18 to 26 by axis.", "A limit is the Fermi level at which the first of these native defects costs nothing, and says nothing of whether a dopant dissolves or is shallow.", "Aligned by the mean electrostatic potential, HSE06's valence-band top lies 0.40 eV below r²SCAN's, and its conduction-band bottom 0.26 eV above r²SCAN's, whose gap is 1.75 eV with the supercell's settings. HSE06 can make a gap this wide too narrow, and both limits too hopeful. In our tests the limits were up to 0.7 eV too hopeful in main-group oxides and nitrides, and the gaps fell shortest in salts, while those of titanates and a tantalate were about right. The chemical potentials are bounded by the crystal's competing phases, calculated in our DFT code with r²SCAN at 0 K, and by N₂ at 1000 K and 1 bar, with free energies from CODATA and the NIST-JANAF tables. Any lower form of its own formula is ignored.", "The remaining notes are on the crystal's structure and ground state.", "The gap in r²SCAN is typically 20 to 30% too narrow, by our tests."], "caution": "The crystal's structure or ground state is in some doubt; see the notes after the results.", "structure": {"cell": {"a": 5.885, "b": 11.576, "c": 12.998}, "sites": [["Ba", "8f", 0, 0.0558, 0.1456], ["Ba", "8f", 0, 0.1411, 0.5775], ["V", "8f", 0, 0.245, 0.3321], ["N", "8e", 0.25, 0.277, 0.25], ["N", "8f", 0, 0.0961, 0.3658], ["N", "8f", 0, 0.1665, 0.9426]], "relaxed_in": "r²SCAN", "starting_structure": "a calculated one from the Materials Project"}, "values": {"host_band_gap_eV": 2.4, "p_type_limit_above_valence_band_eV": 0.37, "n_type_limit_below_conduction_band_eV": -0.63, "growth_for_these_limits": "the best for each doping"}, "ground_state": {"method": "r²SCAN", "program": "our DFT code", "energy_above_hull_meV_per_atom": 0, "magnetic_order": "none"}, "notes_on_the_results": {"notes": ["p-type limit: 0.37 eV, counted from the valence-band top into the gap. With the Fermi level there, the N vacancy (2+, spin 1/2) costs nothing. This is in the growth that favours p-type doping most, with chemical potentials, counted from the elements at 0 K, of −0.39 eV for Ba, −3.93 eV for V and −1.03 eV for N, in equilibrium with N₂ gas at 1000 K and 1 bar and solid Ba₁₂N₇ from our own calculations.", "In that growth, with the Fermi level at the valence-band top, the formation energies, in the order in which the donors would pin it, are −0.74 eV for the N vacancy (2+, spin 1/2), −0.21 eV for the N vacancy (3+), 0.37 eV for Ba on N (4+, spin 1/2), 0.78 eV for interstitial V (5+), 0.21 eV for the N vacancy (+), 1.70 eV for V on N (7+, spin 1/2), 0.52 eV for interstitial Ba (2+), 0.97 eV for Ba on N (3+), 1.02 eV for interstitial N (3+), 2.38 eV for V on N (6+), 1.78 eV for interstitial V (4+, spin 1/2), 1.03 eV for interstitial N (2+, spin 1/2), 3.01 eV for V on N (5+, spin 1/2), 2.61 eV for V on Ba (3+), 3.67 eV for V on N (4+), 1.40 eV for interstitial N (+, spin 1), 3.02 eV for Ba on N (2+, spin 1/2), 5.15 eV for V on N (3+, spin 3/2), 3.54 eV for V on Ba (2+, spin 1/2), 2.72 eV for interstitial Ba (+, spin 1/2), 5.67 eV for V on N (2+, spin 2), 3.68 eV for N on V (+, spin 1/2), 5.33 eV for Ba on N (+), 5.51 eV for N on Ba (+) and 7.46 eV for V on N (+, spin 3/2). Where a defect costs more at a greater charge, by these energies it never takes that charge with the Fermi level in the gap. For V on N (8+) there is only a rough estimate from PBEsol, by which it would pin the Fermi level later. Around the N vacancy (2+, spin 1/2), its nearest V (at first 1.78 Å away) moves about 0.1 Å outwards.", "n-type limit: −0.63 eV, counted from the conduction-band bottom into the gap, and so inside the band. Only with the Fermi level there would the Ba vacancy (2−) cost nothing. In a gap this wide, the error in that edge leaves it open whether n-type doping is hindered. This is in the growth that favours n-type doping most, with chemical potentials, counted from the elements at 0 K, of 0.00 eV for Ba, −0.41 eV for V and −2.46 eV for N, in equilibrium with elemental Ba and solid V₂N from the Materials Project.", "In that growth, with the Fermi level at the conduction-band bottom, the formation energies, in the order in which the acceptors would pin it, are 1.25 eV for the Ba vacancy (2−), 5.70 eV for the V vacancy (5−), 1.24 eV for the N vacancy (−), 7.03 eV for N on Ba (5−), 5.81 eV for the V vacancy (4−, spin 1/2), 4.88 eV for N on Ba (3−), 4.89 eV for interstitial N (3−), 8.82 eV for N on V (4−), 4.97 eV for interstitial N (2−, spin 1/2), 5.08 eV for N on Ba (2−, spin 1/2), 2.64 eV for interstitial N (−), 8.37 eV for N on V (3−, spin 1/2), 5.78 eV for V on N (2−), 7.27 eV for N on V (2−), 5.14 eV for V on N (−, spin 3/2), 5.99 eV for N on Ba (−) and 7.96 eV for N on V (−, spin 1/2). Where a defect costs more at a greater charge, by these energies it never takes that charge with the Fermi level in the gap. Around the Ba vacancy (2−), its 7 nearest N (at first 2.82 to 3.25 Å away) move by up to 0.3 Å outwards, and its nearest V (at first 3.27 Å away) moves about 0.05 Å inwards.", "N on Ba (3+), N on Ba (2+), N on V (2+) and Ba on N (5+) are left out, since each doesn't hold that charge here, and takes electrons from the valence band or from distant atoms. The N vacancy (3−), the N vacancy (2−), N on Ba (4−), N on V (6−), N on V (5−), Ba on N (−), V on N (4−) and V on N (3−) are left out, since each doesn't hold that charge here, and gives electrons to the conduction band or to distant atoms. Whether a defect holds a charge was tested only in PBEsol or r²SCAN, so a state that is left out might be held with the Fermi level between r²SCAN's band edge and HSE06's. Both limits lie beyond r²SCAN's own band edges, so such a state could pin the Fermi level sooner. A hole or an electron in a wide orbital that is made of a band's own states is taken to move with that band's edge from r²SCAN to HSE06. The formation energies above include that change, which is 0.26 eV for interstitial Ba (+, spin 1/2), 0.51 eV for Ba on N (+) and 0.26 eV for Ba on N (2+, spin 1/2).", "The remaining notes are on the crystal's structure and ground state.", "Learned potentials relaxed some other structures of this formula and put them higher, and DFT didn't calculate them, so one may still be lower."]}, "run_times": {"this_property": ["Our DFT code, r²SCAN single point (24 atoms, 24 k-points): 13 s on 4 vCPUs (AMD EPYC).", "Our DFT code, HSE06 single point with band energies (24 atoms, 24 k-points, bands at 1 k-point): 3.1 min on 16 vCPUs (AMD EPYC).", "Our DFT code, r²SCAN single point with band energies (24 atoms, 75 k-points, bands at 4 k-points): 8 s on 16 vCPUs (AMD EPYC).", "Our DFT code, r²SCAN DFPT Γ-point phonons, permittivity and Born charges with their ground state (24 atoms, 48 k-points, further k-points of its own for the field's response): 1.9 min on 16 vCPUs (AMD EPYC).", "pydefect, finite-size charge corrections, 213 runs: 2 to 4 s each on 4 vCPUs, summing to 7.8 min.", "Its runs, timed or not, include those on the perfect crystal, and any on an element, but not those behind its hull of competing phases."]}}